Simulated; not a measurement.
{"formula": "Y2MgRu2", "space_group": "Immm", "property": "relaxed structure and formation energy", "method": {"name": "r²SCAN", "program": "dft", "known_error": "On alloys and other crystals with few anions or none in our tests, it missed measured formation enthalpies by 0.05 eV per atom and volumes by 1.5% on average. Its competing phases and elements may have used any of our builds. Put on one zero, their energies agreed within 0.13 meV per atom in nine of ten, but about one magnetic run in fifty ended in another state."}, "notes": ["A learned potential took the relaxation's first steps, and DFT finished it. No distortion of lower symmetry was looked for, except any that an order of spins or orbitals brings, so the crystal may be unstable against one.", "The hull is built from a list of measured and predicted phases of these elements, in the same method. Most of those were relaxed by a learned potential and then loosely by DFT, which in a few left the potential's cell as it was.", "In our tests the cohesive energies of 22 transition metals missed by 0.4 eV per atom on average, and a compound carries its elements' errors in proportion.", "The states at the Fermi level are averaged over about 0.1 eV.", "The formation energy is relative to hcp Y (ferromagnetic in r²SCAN, unlike the real metal; the moments lower that metal by about 40 meV per Y atom), hcp Mg and hcp Ru.", "Our list of phases has no other structure of this formula, so none was compared.", "The calculation leaves out spin–orbit coupling, which is strong on Ru, and can change or remove the moments, and with them the order and any gap."], "caution": "Some of these results are doubtful; see the notes after them.", "structure": {"cell": {"a": 4.411, "b": 5.725, "c": 8.354}, "sites": [["Y", "4i", 0, 0, 0.2944], ["Mg", "2b", 0, 0.5, 0.5], ["Ru", "4g", 0, 0.2858, 0]], "relaxed_in": "r²SCAN", "before_relaxation": {"source": "a calculated one from the Alexandria database", "space_group": "Immm", "cell": {"a": 4.434, "b": 5.769, "c": 8.315}, "sites": [["Y", "4i", 0, 0, 0.2931], ["Mg", "2b", 0, 0.5, 0.5], ["Ru", "4g", 0, 0.2842, 0]]}}, "values": {"formation_energy_eV_per_atom": -0.264, "energy_above_hull_meV_per_atom": 20, "cohesive_energy_eV_per_atom": 4.77, "band_gap_eV": 0.0, "states_at_fermi_level_per_eV_per_atom": 0.69, "unenhanced_sommerfeld_coefficient_mJ_per_K2_per_mol_of_atoms": 1.62, "density_g_per_cm3": 6.36, "volume_Å3_per_atom": 21.09, "magnetic_order": "antiferromagnetic", "kind_of_order_is_decided_in_this_method": false, "net_moment_μB_per_formula_unit": 0.0, "dimensions_of_bonding": 3, "is_polar": false, "nearest_neighbours_Å": {"Ru–Ru": 2.45, "Mg–Ru": 2.75, "Y–Ru": 2.95}, "neighbours": {"Y": "6 Ru (2 at 2.95 and 4 at 3.05 Å), 4 Mg (2 at 3.30 and 2 at 3.34 Å) and 5 Y (1 at 3.44 and 4 at 3.69 Å)", "Mg": "4 Ru at 2.75 Å and 8 Y (4 at 3.30 and 4 at 3.34 Å)", "Ru": "1 Ru at 2.45 Å, 2 Mg at 2.75 Å and 6 Y (2 at 2.95 and 4 at 3.05 Å)"}, "lowest_mixture_of_other_formulas": [{"formula": "Y2Mg2Ru", "space_group": "I4/mmm", "share_of_atoms": 0.4, "formation_energy_eV_per_atom": -0.246, "structure_is_by_analogy": true}, {"formula": "YRu2", "space_group": "P6_3/mmc", "share_of_atoms": 0.36, "formation_energy_eV_per_atom": -0.314, "structure_is_from": "the Materials Project"}, {"formula": "Y3MgRu2", "space_group": "P4/mmm", "share_of_atoms": 0.24, "formation_energy_eV_per_atom": -0.303, "structure_is_by_analogy": true}], "energy_above_that_mixture_meV_per_atom": 20}, "notes_on_the_results": {"notes": ["The magnetic order is undecided, since the lowest states are too close to rank with confidence. DFT often gives a metal weak moments that the real one lacks, so this one's may not be real."]}, "run_times": {"relaxation_and_ground_state": ["The learned potential PET-MAD, first guess at the structure, which DFT may not use (5 atoms): 14 s on 4 vCPUs (AMD EPYC).", "r²SCAN single point, 6 runs (5 atoms): from 9 s (576 k-points, light settings) to 28 s (1,008 k-points, spin-polarised) on 4 vCPUs (AMD EPYC), summing to 1.7 min.", "r²SCAN single point, 3 runs (10 atoms, spin-polarised): from 11 s (270 k-points, light settings) to 21 s (504 k-points) on 16 vCPUs (AMD EPYC), summing to 45 s.", "r²SCAN relaxation (5 atoms, 384 k-points, spin-polarised, 6 steps): 13 s on 16 vCPUs (AMD EPYC).", "r²SCAN single point (5 atoms, 576 k-points, spin-polarised, light settings): 90 s on 4 vCPUs (AMD EPYC).", "r²SCAN single point, 6 runs (10 atoms, spin-polarised, light settings): from 17 s (270 k-points) to 46 s (288 k-points) on 16 vCPUs, summing to 3.0 min.", "r²SCAN single point with band energies (10 atoms, 504 k-points, bands at 297 k-points, spin-polarised): 46 s on 16 vCPUs (AMD EPYC).", "Together these used 89 vCPU-minutes."]}}